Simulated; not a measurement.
{"formula": "Ba2SrIn3", "space_group": "Cmmm", "property": "relaxed structure and formation energy", "method": {"name": "r²SCAN", "program": "dft", "known_error": "On alloys and other crystals with few anions or none in our tests, it missed measured formation enthalpies by 0.05 eV per atom and volumes by 1.5% on average. Its competing phases and elements may have used any of our builds. Put on one zero, their energies agreed within 0.13 meV per atom in nine of ten, but about one magnetic run in fifty ended in another state."}, "notes": ["A learned potential took the relaxation's first steps, and DFT finished it. No distortion of lower symmetry was looked for, except any that an order of spins or orbitals brings, so the crystal may be unstable against one.", "The hull is built from a list of measured and predicted phases of these elements, in the same method. Most of those were relaxed by a learned potential and then loosely by DFT, which in a few left the potential's cell as it was.", "The states at the Fermi level are averaged over about 0.1 eV.", "A label such as Ba1 counts that element's sites, in the structure's order.", "The formation energy is relative to bcc Ba, fcc Sr (ferromagnetic in r²SCAN, unlike the real metal; the moments lower that metal by about 8 meV per Sr atom) and tetragonal In.", "Our list of phases has no other structure of this formula, so none was compared."], "structure": {"cell": {"a": 5.939, "b": 17.902, "c": 8.339}, "sites": [["Ba", "2a", 0, 0, 0], ["Ba", "2d", 0, 0, 0.5], ["Ba", "4i", 0, 0.3357, 0], ["Sr", "4j", 0, 0.3344, 0.5], ["In", "4l", 0, 0.5, 0.2699], ["In", "8n", 0, 0.1722, 0.2763]], "relaxed_in": "r²SCAN", "before_relaxation": {"source": "a calculated one from the Alexandria database", "space_group": "Cmmm", "cell": {"a": 5.926, "b": 17.878, "c": 8.471}, "sites": [["Ba", "2a", 0, 0, 0], ["Ba", "2d", 0, 0, 0.5], ["Ba", "4i", 0, 0.3355, 0], ["Sr", "4j", 0, 0.334, 0.5], ["In", "4l", 0, 0.5, 0.2677], ["In", "8n", 0, 0.1717, 0.273]]}}, "values": {"formation_energy_eV_per_atom": -0.53, "energy_above_hull_meV_per_atom": 44, "cohesive_energy_eV_per_atom": 2.71, "band_gap_eV": 0.0, "states_at_fermi_level_per_eV_per_atom": 0.56, "unenhanced_sommerfeld_coefficient_mJ_per_K2_per_mol_of_atoms": 1.33, "density_g_per_cm3": 5.29, "volume_Å3_per_atom": 36.94, "magnetic_order": "none", "dimensions_of_bonding": 3, "is_polar": false, "nearest_neighbours_Å": {"Sr–In": 3.45, "Ba–In": 3.54}, "neighbours": {"Ba1": "8 In (4 at 3.73 and 4 at 3.85 Å) and 6 Ba (2 at 4.17 and 4 at 4.18 Å)", "Ba2": "8 In (4 at 3.54 and 4 at 3.60 Å) and 2 Ba at 4.17 Å", "Ba3": "8 In (2 at 3.70, 2 at 3.73 and 4 at 3.76 Å), 2 Sr at 4.17 Å and 4 Ba (2 at 4.18 and 2 at 4.27 Å)", "Sr": "8 In (2 at 3.45, 4 at 3.51 and 2 at 3.53 Å) and 4 Ba (2 at 4.17 and 2 at 4.20 Å)", "In1": "2 Sr at 3.53 Å and 6 Ba (2 at 3.54, 2 at 3.70 and 2 at 3.73 Å)", "In2": "3 Sr (1 at 3.45 and 2 at 3.51 Å), 5 Ba at 3.60 to 3.85 Å and 1 In at 3.73 Å"}, "lowest_mixture_of_other_formulas": [{"formula": "BaIn", "space_group": "Cmcm", "share_of_atoms": 0.667, "formation_energy_eV_per_atom": -0.579, "structure_is_from": "the Materials Project"}, {"formula": "SrIn", "space_group": "Fdd2", "share_of_atoms": 0.333, "formation_energy_eV_per_atom": -0.564, "structure_is_from": "the Materials Project"}], "energy_above_that_mixture_meV_per_atom": 44}, "notes_on_the_results": {"notes": ["The relaxed crystal is itself among the listed phases, one from Alexandria.", "No lower state came from starting with parallel or opposed spins."]}, "run_times": {"relaxation_and_ground_state": ["The learned potential PET-MAD, first guess at the structure, which DFT may not use (12 atoms): 13 s on 4 vCPUs (AMD EPYC).", "r²SCAN single point, 7 runs (12 atoms): from 15 s (100 k-points, light settings) to 53 s (72 k-points, spin-polarised, light settings) on 4 vCPUs (Intel Xeon), summing to 3.6 min.", "r²SCAN single point, 4 runs (24 atoms, spin-polarised, light settings): from 13 s (48 k-points) to 40 s (50 k-points) on 16 vCPUs, summing to 96 s.", "r²SCAN relaxation, 2 runs (12 atoms): 19 s (120 k-points, 6 steps) and 26 s (192 k-points, 4 steps) on 16 vCPUs (Intel Xeon).", "r²SCAN single point with band energies (12 atoms, 120 k-points, bands at 115 k-points): 25 s on 16 vCPUs (Intel Xeon).", "Together these used 60 vCPU-minutes."]}}